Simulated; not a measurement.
{"formula": "Ta3Si2", "space_group": "P4/mbm", "property": "surface energy and work function", "of": {"face": "(1 1 0)", "terminations": ["Ta2Si2, with Si at 1.21 Å beneath it as cut", "Si, with Ta at 0.40 Å beneath it as cut"]}, "method": {"name": "r²SCAN on a slab", "program": "dft", "known_error": "In our r²SCAN tests, work functions were 0.2 eV too low on average and up to 0.7 (37 faces of 16 crystals), and five elements' mean surface energies within 21% of measurement; compounds' are untested."}, "notes": ["The surface stress is rough: in our test on one face of a metal, it went from 0.8 to 1.9 N/m with the mesh and the thickness.", "The cut breaks 30.2 Ta–Si (2.63 to 2.67 Å), 27.2 Ta–Ta (3.03 to 3.50 Å) and 3.0 Si–Si (2.42 Å) bonds per nm², for the two new faces together.", "The slab's two sides differ, so its energy and stress are their means, and any pair of numbers is in the order of the terminations.", "The slab is bare and stoichiometric. A learned potential (PET-OMat) chose its cut and starting positions, from which r²SCAN relaxed it, with its middle held. A reconstruction may have been missed, and no other thickness was tried.", "The values leave out spin–orbit coupling."], "structure": {"cell": {"a": 6.68, "c": 3.5}, "sites": [["Ta", "2a", 0, 0, 0], ["Ta", "4h", 0.1707, 0.6707, 0.5], ["Si", "4g", 0.372, 0.872, 0]], "relaxed_in": "r²SCAN", "starting_structure": "a calculated one from the Open Quantum Materials Database", "slab": {"atoms": 30, "thickness_A": 14.2, "surface_cell": {"a": 3.5, "b": 9.45, "gamma": 90.0}}}, "values": {"mean_surface_energy_J_per_m2": 2.5, "work_function_eV": [4.37, 4.75], "mean_tensile_surface_stress_averaged_over_directions_N_per_m": 2.3, "outer_atoms_move_out_from_slab_middle_A": [{"Ta": -0.33, "Si": 0.14}, {"Si": -0.01}]}, "ground_state": {"method": "r²SCAN", "program": "dft", "energy_above_hull_meV_per_atom": 44, "magnetic_order": "none"}, "notes_on_the_results": {"notes": ["Another cut of this face gives 2.54 J/m²."]}, "run_times": {"this_property": ["The learned potential PET-OMat, first guess at the structure, which DFT may not use (10 atoms): 9 s on 4 vCPUs (Intel Xeon).", "The learned potential PET-OMat, screening and relaxations of candidate slabs, 4 runs (at most 112 atoms): from 34 s (1 face) to 3.2 min (11 faces) on 16 vCPUs (AMD EPYC), summing to 5.7 min.", "r²SCAN relaxation in a fixed cell, 5 runs (cell with vacuum): from 29 s (20 atoms, 66 k-points, 5 steps) to 56 s (50 atoms, 24 k-points, 5 steps) on 16 vCPUs (AMD EPYC), summing to 3.2 min.", "r²SCAN single point, 8 runs: from 10 s (10 atoms, 1,440 k-points) to 58 s (40 atoms, 80 k-points, cell with vacuum) on 16 vCPUs (AMD EPYC), summing to 4.2 min.", "r²SCAN single point (10 atoms, 1,458 k-points): 2.7 min on 4 vCPUs (AMD EPYC 7R43).", "Together these used 3.7 vCPU-hours.", "These runs were for 5 cuts of its faces together."]}}